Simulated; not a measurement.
{"formula": "Gd3InS6", "space_group": "Pnnm", "property": "Mössbauer parameters", "of": {"nucleus": "155Gd"}, "method": {"name": "r²SCAN", "program": "dft", "known_error": "In our tests its isomer shifts missed 17 measured ones by 0.02 mm/s on average, of a range of 0.7."}, "notes": ["The parameters are for atoms at rest. Velocities are for the γ ray of 86.5 keV. The coupling is eQVzz, for the ground level's tabulated quadrupole moment Q of +1270 mb (Stone, IAEA, INDC(NDS)-0833, 2021). A site's number counts its element's sites in the structure's order.", "The isomer shift is against a source in SmPd₃, from the density at the nucleus by a straight line that is fitted to the measured shifts of 17 sites. Thirteen of those sites are in closely related silicides, and none is in an oxide. In our tests on three metals, Vzz was 0.4 to 1.6 times the measured one.", "Spin–orbit coupling is left out, which can move the gradients at and beside Gd and In. In our tests it moved some heavy elements' by next to nothing, and Bi's in Bi₂Se₃ by over half.", "The gradients are those of the magnetic state, whose order, uneven filling of the orbitals or slight distortion can give a site a gradient or an asymmetry that the structure's symmetry forbids.", "The remaining notes are on the crystal's structure and ground state.", "The gap in r²SCAN is typically 20 to 30% too narrow, by our tests.", "r²SCAN can choose the wrong magnetic order, or give one to a crystal that really has none."], "structure": {"cell": {"a": 13.612, "b": 16.55, "c": 3.884}, "sites": [["Gd", "4g", 0.2481, 0.1068, 0], ["Gd", "4g", 0.311, 0.8541, 0], ["Gd", "4g", 0.4602, 0.2764, 0], ["In", "2a", 0, 0, 0], ["In", "2c", 0, 0.5, 0], ["S", "4g", 0.1116, 0.2535, 0], ["S", "4g", 0.1122, 0.8837, 0], ["S", "4g", 0.1823, 0.713, 0], ["S", "4g", 0.1908, 0.4798, 0], ["S", "4g", 0.4048, 0.585, 0], ["S", "4g", 0.4799, 0.1042, 0]], "relaxed_in": "r²SCAN", "starting_structure": "a calculated one from the Materials Project"}, "values": {"sites": {"Gd1": {"isomer_shift_mm_per_s": 0.61, "quadrupole_coupling_mm_per_s": -3.91, "Vzz_1e21_V_per_m2": -8.88, "asymmetry": 0.44, "Vzz_axis": "along c"}, "Gd2": {"isomer_shift_mm_per_s": 0.54, "quadrupole_coupling_mm_per_s": -3.64, "Vzz_1e21_V_per_m2": -8.28, "asymmetry": 0.39, "Vzz_axis": "at 37° to its shortest bond (to S)"}, "Gd3": {"isomer_shift_mm_per_s": 0.58, "quadrupole_coupling_mm_per_s": 3.11, "Vzz_1e21_V_per_m2": 7.07, "asymmetry": 0.66, "Vzz_axis": "at 73° to its shortest bond (to S)"}}, "mean_isomer_shift_mm_per_s": 0.58}, "ground_state": {"method": "r²SCAN", "program": "dft", "energy_above_hull_meV_per_atom": 0, "magnetic_order": "antiferromagnetic"}, "notes_on_the_results": {"notes": ["No hyperfine field is given, since in our tests at Eu and Gd its contact part was 3 to 8 times the whole measured field."]}, "run_times": {"this_property": ["r²SCAN single point with electric field gradients (40 atoms, 60 k-points, spin-polarised): 4.9 min on 16 vCPUs (AMD EPYC)."]}}